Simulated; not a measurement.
{"formula": "ZnSiO3", "space_group": "C2/c", "property": "surface energy and band edges", "of": {"face": "(1 1 0)", "termination": "O, with Zn at 0.47 Å beneath it as cut"}, "method": {"name": "r²SCAN on a slab, with HSE06 for the band edges that are marked so", "program": "dft", "known_error": "In our tests on ten faces, ionisation energies were on average 0.4 eV off in HSE06 and 0.8 in r²SCAN, and up to 1.1 and 1.7 too low (MgO), and seven faces' affinities 0.3 and 0.4 eV off on average, and up to 0.9 and 1.2; the surface energy is untested."}, "notes": ["The band edges are the crystal's own, and leave out the face's states in the gap.", "The cut breaks 17.5 Zn–O (2.00 to 2.35 Å) bonds per nm², for the two new faces together.", "The slab is bare and stoichiometric. A learned potential (PET-OMat) chose its cut and starting positions, from which r²SCAN relaxed it, with its middle held. A reconstruction may have been missed.", "The remaining notes are on the crystal's structure and ground state.", "The measured crystal that matches it was made under high pressure, and may be only metastable at normal pressure.", "The gap in r²SCAN is typically 20 to 30% too narrow, by our tests."], "caution": "Some of these results are doubtful; see the notes after them.", "structure": {"cell": {"a": 9.8, "b": 9.205, "c": 5.294, "beta": 111.73}, "sites": [["Zn", "4e", 0, 0.109, 0.25], ["Zn", "4e", 0, 0.7661, 0.25], ["Si", "8f", 0.1976, 0.4154, 0.2334], ["O", "8f", 0.1207, 0.2606, 0.1253], ["O", "8f", 0.1231, 0.0865, 0.644], ["O", "8f", 0.1448, 0.4735, 0.4737]], "relaxed_in": "r²SCAN", "starting_structure": "a measured one from the Crystallography Open Database", "slab": {"atoms": 60, "thickness_A": 19.4, "surface_cell": {"a": 5.29, "b": 6.72, "gamma": 74.3}}}, "values": {"surface_energy_J_per_m2": 0.95, "ionisation_energy_eV": 8.3, "electron_affinity_eV": 4.09, "ionisation_energy_hse06_eV": 9.22, "electron_affinity_hse06_eV": 3.68, "gap_at_face_eV": 3.49, "filled_surface_states_above_valence_top_eV": 0.72, "tensile_surface_stress_averaged_over_directions_N_per_m": 1.9, "outer_atoms_move_out_from_slab_middle_A": {"O": 0.05}}, "ground_state": {"method": "r²SCAN", "program": "dft", "energy_above_hull_meV_per_atom": 28, "magnetic_order": "none"}, "notes_on_the_results": {"notes": ["The surface stress isn't converged with thickness: a thinner slab gives 1.5 N/m."]}, "run_times": {"this_property": ["The learned potential PET-OMat, first guess at the structure, which DFT may not use (20 atoms): 17 s on 4 vCPUs (Intel Xeon).", "The learned potential PET-OMat, screening and relaxations of candidate slabs, 3 runs (at most 128 atoms): from 2.4 min (1 face) to 7.5 min (13 faces) on 16 vCPUs, summing to 13 min.", "r²SCAN relaxation in a fixed cell, 6 runs (cell with vacuum): from 45 s (40 atoms, 12 k-points, 7 steps) to 10 min (100 atoms, 8 k-points, 9 steps) on 16 vCPUs, summing to 24 min.", "r²SCAN single point, 9 runs (cell with vacuum): from 11 s (40 atoms, 12 k-points) to 3.0 min (100 atoms, 12 k-points) on 16 vCPUs, summing to 11 min.", "r²SCAN single point, 4 runs: from 10 s (20 atoms, 72 k-points) to 25 s (20 atoms, 48 k-points) on 4 vCPUs, summing to 70 s.", "r²SCAN single point with band energies, 3 runs (12 k-points, cell with vacuum): from 34 s (60 atoms, bands at 29 k-points) to 6.2 min (100 atoms, bands at 18 k-points) on 16 vCPUs (AMD EPYC), summing to 8.5 min.", "r²SCAN single point with band energies, 2 runs (20 atoms, bands at 1 k-point): 6 s (24 k-points) and 7 s (36 k-points) on 4 vCPUs (AMD EPYC).", "HSE06 single point with band energies (20 atoms, 24 k-points, bands at 1 k-point): 49 s on 16 vCPUs (AMD EPYC).", "HSE06 single point, 3 runs (6 k-points, cell with vacuum): from 4.0 min (40 atoms) to 12 min (60 atoms) on 16 vCPUs, summing to 28 min.", "Together these used 23 vCPU-hours.", "These runs were for 3 cuts of its faces together."]}}